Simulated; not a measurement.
{"formula": "Ba2DyNbO6", "space_group": "Fm-3m", "property": "surface energy and band edges", "of": {"face": "(1 1 1)", "termination": "half a plane of Dy, with BaO3 at 1.27 Å beneath it as cut"}, "method": {"name": "r²SCAN on a slab, with HSE06 for the band edges that are marked so", "program": "our DFT code", "known_error": "In our tests on ten faces, ionisation energies were on average 0.4 eV off in HSE06 and 0.8 in r²SCAN, and up to 1.1 and 1.7 too low (MgO), and seven faces' affinities 0.3 and 0.4 eV off on average, and up to 0.9 and 1.2; the surface energy is untested."}, "notes": ["The band edges are the crystal's own, and leave out the face's states in the gap.", "The cut leaves half of one plane on each side, and a face that ends in a whole plane can have very different values.", "The cut breaks 19.4 Ba–O (2.99 Å) and 9.7 Dy–O (2.24 Å) bonds per nm², for the two new faces together.", "The band edges leave out the 4f levels of Dy, which may really lie in the gap and set the ionisation energy or the affinity.", "The slab is bare and stoichiometric. A learned potential (PET-OMat) chose its cut and starting positions, from which r²SCAN relaxed it, with its middle held. A reconstruction may have been missed.", "The remaining notes are on the crystal's structure and ground state.", "Dy is calculated as trivalent, with its 4f electrons held in the core, so their moment and levels are left out. Its PAW file is pslibrary's, regenerated with an added f projector that was set by agreement with VASP.", "The gap in r²SCAN is usually too narrow, but the 4f levels that are left out, above all Pr's and Tb's, can really lie inside a wide gap, and make the real one narrower still."], "caution": "Some of these results are doubtful; see the notes after them.", "structure": {"cell": {"a": 8.461}, "sites": [["Ba", "8c", 0.25, 0.25, 0.25], ["Dy", "4a", 0, 0, 0], ["Nb", "4b", 0.5, 0.5, 0.5], ["O", "24e", 0.2642, 0, 0]], "relaxed_in": "r²SCAN", "starting_structure": "a calculated one from the Materials Project", "slab": {"atoms": 100, "thickness_A": 24.4, "surface_cell": {"a": 5.98, "b": 10.36, "gamma": 90.0}}}, "values": {"surface_energy_J_per_m2": 1.56, "ionisation_energy_eV": 3.2, "electron_affinity_eV": -0.33, "ionisation_energy_hse06_eV": 3.77, "electron_affinity_hse06_eV": -0.72, "gap_at_face_eV": 2.05, "empty_surface_states_below_conduction_bottom_eV": 1.48, "tensile_surface_stress_averaged_over_directions_N_per_m": 0.4, "outer_atoms_move_out_from_slab_middle_A": {"Dy": -0.17}}, "ground_state": {"method": "r²SCAN", "program": "our DFT code", "energy_above_hull_meV_per_atom": 0, "magnetic_order_without_4f_moments": "none"}, "notes_on_the_results": {"notes": ["The lowest of the face's empty states lies only 1.15 eV under the vacuum level, and so may reach well outside the face."]}, "run_times": {"this_property": ["The learned potential PET-OMat, first guess at the structure, which DFT may not use (10 atoms): 8 s on 4 vCPUs (AMD EPYC).", "The learned potential PET-OMat, screening and relaxations of candidate slabs, 3 runs (at most 128 atoms): from 83 s (1 face) to 6.8 min (7 faces) on 16 vCPUs (AMD EPYC), summing to 9.9 min.", "Our DFT code, r²SCAN single point, 6 runs (cell with vacuum): from 19 s (50 atoms, 16 k-points) to 49 s (100 atoms, 8 k-points) on 16 vCPUs, summing to 3.0 min.", "Our DFT code, r²SCAN single point, 7 runs: from 10 s (10 atoms, 96 k-points) to 52 s (40 atoms, 6 k-points, cell with vacuum) on 4 vCPUs, summing to 3.4 min.", "Our DFT code, r²SCAN relaxation in a fixed cell, 6 runs (cell with vacuum): from 11 s (30 atoms, 9 k-points, 5 steps) to 63 s (100 atoms, 6 k-points, 7 steps) on 16 vCPUs (AMD EPYC), summing to 3.1 min.", "Our DFT code, r²SCAN single point with band energies, 3 runs (cell with vacuum): from 28 s (50 atoms, 16 k-points, bands at 17 k-points) to 1.7 min (100 atoms, 8 k-points, bands at 18 k-points) on 16 vCPUs (AMD EPYC), summing to 3.0 min.", "Our DFT code, r²SCAN single point with band energies (10 atoms, 4×4×4 k-mesh, bands at 1 k-point): 6 s on 4 vCPUs (AMD EPYC).", "Our DFT code, HSE06 single point, 4 runs: from 16 s (10 atoms, 4×4×4 k-mesh) to 41 min (60 atoms, 6 k-points, cell with vacuum) on 16 vCPUs (AMD EPYC), summing to 55 min.", "Together these used 20 vCPU-hours.", "These runs were for 3 cuts of its faces together."]}}